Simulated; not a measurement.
{"material": "amorphous Y₂O₃", "defect": "interstitial Mg", "method": "These results are calculated by density functional theory, in the hybrid HSE06 unless a key names another functional. The film is modelled by 6 periodic cells, with no surface, which were chosen from 12 for a low energy and a wide gap. First the learned potential PET-MAD-S 1.6 quenched them from the melt at about 600 K/ps, with springs to keep hot anions from pairing. r²SCAN then aged each by keeping whichever of over 100 local disturbances lowered it, and r²SCAN+rVV10 relaxed it to zero stress. Plain r²SCAN then relaxed its atoms once more. Each site is a random hollow of a cell. The film only relaxes about the defect, and isn't melted or annealed with it, so an impurity that was there during growth may be bonded otherwise. The search can move the defect by a bond or more, and to another place at each charge. Our plane-wave PAW DFT code relaxed each charge at fixed volume and spin, first in r²SCAN (500 eV) from distorted starts and from the neighbouring charges' structures, and then in HSE06 (450 eV) from the best of those, at the k-point (¼, ¼, ¼), with Γ too for the band edges. Spin–orbit coupling and zero-point motion are left out. Charged cells have Kumagai and Oba's correction, and vertical levels that of Gake et al., both in our own code, with the film's dielectric constants from perturbation theory in r²SCAN, at Γ in one to three of its cells.", "known_error": "In our tests, mostly on vacancies, H and main-group guests in oxides and nitrides, a site's thermodynamic level in HSE06 moved by 0.05 eV in VASP at the same structures (root mean square), by 0.2 in a cell four times as large, and by 0.2 with 60% more starts, which moved a mean of six sites by 0.1. Most hardly moved, and a few by 1 eV or more. Those starts moved HSE06's vertical levels by 0.4 eV, and formation energies in both HSE06 and r²SCAN by 0.2, apart from two sites in Si₃N₄. Where we compared them, HSE06's gaps of such cells lay from about 1.5 eV under measured ones (SiO₂ and AlN) to about 1 over (Nb₂O₅), so whether a level near an edge is in a real film's gap isn't settled.", "check_against_measurements": "In HSE06, eleven vertical levels in amorphous oxides were 0.9 eV from measured absorption, photoemission and detrapping energies (root mean square), which misses our bar of 0.6, though an absorption also has the attraction that these leave out. The error in a change was 1.2 eV, against 2.1 for predicting none. HSE06's thermodynamic levels in two silicate glasses failed against redox potentials in melts: under 80% of pairs were in order, and changes were worse than predicting none. A melt compensates each charge and these cells don't, and the errors follow the defect's charge, by about 1 eV for each unit.", "definitions": "A level is the Fermi level at which two relaxed charges are equal in energy, whatever barrier lies between them. A vertical level keeps the atoms of its first charge, and has no attraction between electron and hole. Each method's edges are its own highest filled and lowest empty levels of the same cell with nothing added. They can be tail states, and they and the film's own traps can lie on the miscoordinated atoms that a fast quench leaves. U is the level at which a charge gains an electron less that at which it loses one. It is given only at sites where every carrier is on or beside the defect, and the spin on the Mg changes in both steps with no bond between anions made or broken, so its mean needn't be the difference of the mean levels. A carrier counts as spread if under about half of it lies in a sphere of 15 atoms' volume. So small a cell can't hold a shallow, hydrogen-like state. A state with no unpaired electron is spin-restricted. Each method has its own state of each charge, which is the lowest that it found, except that one with a spread carrier has to be 0.7 eV lower to count, and one with a carrier trapped elsewhere 0.5 eV. Charges that weren't tried can be lower, as the film itself can trap further carriers. A bond is any contact within 0.45 Å of the covalent radii's sum that no third atom bridges at over 80°. Formation energies have the Fermi level at the method's own valence edge, and exchange atoms with hcp Mg. They leave out what the glass itself gained, where undoing the defect shows a gain. If the Mg held all the change, its formal valence would be the charge. An atom's spin or share is that in its Voronoi cell.", "charges_tried": ["+2", "+1", "0"], "site": "5 of 6", "place_angstrom": [1.19, 4.77, 0.65], "the_host_cells_atoms_by_number_of_bonds_in_r2scan": {"O": {"3": 5, "4": 52, "5": 5, "6": 1}, "Y": {"5": 7, "6": 26, "7": 9}}, "structure_before_relaxing_made_from_the_r2scan_host": {"lattice_angstrom": [[11.606, -0.071, -0.115], [-0.07, 11.748, 0.019], [-0.113, 0.019, 11.492]], "positions_angstrom": {"O1": [10.02, 11.46, 0.29], "O2": [5.83, 6.68, 4.53], "O3": [5.12, 6.99, 0.14], "O4": [5.86, 2.16, 5.34], "O5": [7.75, 8.79, 0.05], "O6": [5.95, 8.96, 6.65], "O7": [10.16, 11.5, 8.87], "O8": [7.33, 9.49, 8.81], "O9": [3.07, 3.75, 8.38], "O10": [5.1, 6.6, 9.06], "O11": [9.35, 2.87, 2.49], "O12": [8.07, 8.99, 4.51], "O13": [7.64, 5.45, 11.16], "O14": [9.3, 3.18, 8.11], "O15": [1.24, 4.76, 2.59], "O16": [7.51, 0.63, 9.1], "O17": [7.93, 6.79, 2.24], "O18": [1.16, 11.25, 11.47], "O19": [6.03, 9.17, 2.44], "O20": [0.23, 3.73, 6.17], "O21": [3.71, 4.1, 11.32], "O22": [0.75, 6.33, 7.71], "O23": [4.55, 1.02, 8.85], "O24": [3.56, 6.6, 2.32], "O25": [1.36, 7.39, 4.32], "O26": [1.28, 2.33, 0.4], "O27": [5.48, 4.69, 6.63], "O28": [10.47, 6.17, 4.54], "O29": [8.05, 6.95, 6.63], "O30": [3.5, 7.1, 6.79], "O31": [1.9, 6.81, 10.3], "O32": [2.93, 2.12, 5.91], "O33": [4.46, 9.83, 8.83], "O34": [0.55, 2.98, 9.22], "O35": [1.55, 0.53, 8.9], "O36": [5.76, 4.65, 2.21], "O37": [11.71, 2.28, 3.41], "O38": [7.71, 11.38, 6.36], "O39": [3.32, 11.13, 2.91], "O40": [9.93, 2.49, 11.21], "O41": [8.01, 4.54, 4.17], "O42": [1.34, 8.44, 1.75], "O43": [7.36, 2.76, 0.34], "O44": [10.38, 8.77, 10.64], "O45": [3.64, 4.59, 4.29], "O46": [10.52, 8.72, 7.36], "O47": [6.99, 11.58, 0.38], "O48": [9.33, 1.84, 5.33], "O49": [1.23, 9.65, 5.9], "O50": [4.47, 11.13, 6.07], "O51": [4.02, 9.57, 11.51], "O52": [10.23, 5.37, 1.35], "O53": [5.89, 11.7, 3.49], "O54": [3.1, 2.28, 2.96], "O55": [11.45, 0.51, 6.31], "O56": [3.75, 8.88, 4.64], "O57": [10.14, 8.36, 1.98], "O58": [1.7, 9.36, 8.74], "O59": [6.21, 3.4, 9.33], "O60": [-1.37, 5.92, 9.82], "O61": [0.49, 11.15, 2.89], "O62": [3.98, 0.79, 0.1], "O63": [8.89, 11.62, 3.09], "Y64": [11.05, 4.48, 8.16], "Y65": [1.29, 2.04, 7.31], "Y66": [5.9, 6.76, 6.98], "Y67": [10.87, 0.44, 4.15], "Y68": [3.0, 7.7, 0.5], "Y69": [3.5, 4.34, 1.99], "Y70": [5.75, 9.66, 4.62], "Y71": [9.14, 1.1, 7.5], "Y72": [5.92, 11.11, 7.82], "Y73": [2.93, 10.94, 10.0], "Y74": [8.73, 1.19, 1.16], "Y75": [2.66, 2.59, 10.25], "Y76": [5.09, 10.95, 1.5], "Y77": [8.31, 9.07, 6.86], "Y78": [11.31, 3.44, 1.38], "Y79": [1.81, 3.44, 4.46], "Y80": [5.71, 8.55, 10.22], "Y81": [5.97, 1.46, 10.52], "Y82": [1.9, 9.57, 3.72], "Y83": [8.55, 10.51, 10.28], "Y84": [10.03, 3.69, 4.56], "Y85": [9.22, 7.06, 0.11], "Y86": [4.16, 0.9, 4.5], "Y87": [3.44, 6.72, 4.57], "Y88": [11.41, 0.99, 10.36], "Y89": [11.44, 9.84, 0.88], "Y90": [5.53, 5.09, 10.64], "Y91": [0.03, 6.72, 2.7], "Y92": [8.31, 6.74, 4.47], "Y93": [8.25, 9.46, 2.32], "Y94": [2.88, 5.96, 8.52], "Y95": [5.84, 4.29, 4.56], "Y96": [0.21, 10.6, 7.73], "Y97": [4.86, 2.85, 7.46], "Y98": [8.44, 3.7, 10.05], "Y99": [0.1, 7.53, 6.05], "Y100": [5.78, 7.0, 2.2], "Y101": [7.98, 4.49, 1.81], "Y102": [2.11, 0.73, 1.7], "Y103": [7.55, 0.89, 4.58], "Y104": [3.33, 9.3, 6.91], "Y105": [0.04, 7.68, 9.42], "Mg106": [1.19, 4.77, 0.65]}}, "gap_in_hse06_ev": 5.01, "gap_in_r2scan_ev": 3.98, "levels": [{"charges": "+2/+1", "above_valence_edge_in_hse06_ev": 4.2, "below_conduction_edge_in_hse06_ev": 0.81, "above_valence_edge_in_r2scan_ev": 3.41}, {"charges": "+1/0", "above_valence_edge_in_hse06_ev": 3.83, "below_conduction_edge_in_hse06_ev": 1.18, "above_valence_edge_in_r2scan_ev": 3.16}, {"charges": "+2/0", "above_valence_edge_in_hse06_ev": 4.02, "below_conduction_edge_in_hse06_ev": 0.99, "above_valence_edge_in_r2scan_ev": 3.28}], "vertical_levels": [{"from_charge": "0", "to_charge": "+1", "above_valence_edge_in_hse06_ev": 2.64, "below_conduction_edge_in_hse06_ev": 2.37}], "u_by_charge_in_hse06_ev": {"+1": -0.37}, "states_in_hse06": [{"charge": "+2", "unpaired_electrons": 0, "lowest_of_the_charges_tried_at_fermi_levels": "below 4.02 eV", "formation_energy_in_r2scan_ev": -6.0, "correction_included_in_hse06_ev": 0.59, "bonds_of_the_added_Mg": "O at 1.97, O at 1.99, O at 2.01, O at 2.02 Å", "unpaired_electrons_tried_in_either_method": [0], "starts": {"HSE06": 1, "r²SCAN": 12}, "largest_force_ev_per_angstrom": 0.028, "relaxed_positions_of_atoms_that_moved_over_0.15_angstrom": {"O11": [9.4, 3.05, 2.4], "O13": [7.73, 5.31, 11.1], "O14": [9.44, 3.19, 8.17], "O17": [7.97, 6.64, 2.16], "O20": [0.2, 3.9, 6.12], "O21": [3.6, 4.35, 11.31], "O22": [0.68, 6.63, 7.56], "O27": [5.61, 4.63, 6.68], "O31": [1.67, 6.83, 10.31], "O34": [0.73, 4.12, 9.23], "O35": [1.52, 1.01, 9.09], "O46": [10.52, 8.96, 7.27], "O49": [1.2, 9.77, 5.82], "O52": [10.93, 5.49, 0.75], "O55": [11.47, 0.77, 6.36], "O58": [1.69, 9.64, 8.69], "O60": [-1.26, 6.26, 9.67], "Y64": [10.79, 4.87, 7.83], "Y65": [1.29, 2.42, 7.41], "Y94": [2.66, 5.87, 8.47], "Y96": [0.24, 10.82, 7.6], "Y98": [8.35, 3.46, 10.05], "Y99": [0.0, 7.74, 5.88], "Y101": [7.81, 4.42, 1.77], "Y105": [0.01, 8.07, 9.23], "Mg106": [0.36, 5.43, -0.83]}}, {"charge": "+1", "unpaired_electrons": 1, "carriers": "on or beside the defect", "formation_energy_in_r2scan_ev": -2.6, "correction_included_in_hse06_ev": 0.18, "bonds_of_the_added_Mg": "O at 2.04, O at 2.04, O at 2.04, O at 2.12 Å", "atoms_with_most_spin": [{"atom": "Mg106", "spin": 0.22}, {"atom": "Y64", "spin": 0.15, "from_the_added_atom_angstrom": 3.5, "bonds": "O at 2.20, O at 2.23, O at 2.26, O at 2.31, O at 2.35 Å"}, {"atom": "Y65", "spin": 0.11, "from_the_added_atom_angstrom": 4.9, "bonds": "O at 2.12, O at 2.17, O at 2.22, O at 2.28, O at 2.42 Å"}], "other_minima": [{"uncorrected_energy_over_this_in_hse06_ev": 0.12, "unpaired_electrons": 1}], "unpaired_electrons_tried_in_either_method": [1], "starts": {"HSE06": 2, "r²SCAN": 21}, "largest_force_ev_per_angstrom": 0.027, "relaxed_positions_of_atoms_that_moved_over_0.15_angstrom": {"O10": [4.94, 6.59, 9.04], "O14": [9.52, 3.18, 8.15], "O15": [0.16, 4.62, 3.39], "O17": [8.03, 6.68, 2.3], "O21": [4.14, 3.77, 11.31], "O22": [0.73, 6.54, 7.52], "O24": [3.68, 6.68, 2.37], "O27": [5.2, 4.74, 6.58], "O28": [10.18, 5.94, 5.43], "O29": [7.89, 6.95, 6.8], "O31": [1.71, 6.78, 10.13], "O34": [1.54, 5.33, 12.52], "O35": [1.52, 0.85, 9.07], "O37": [12.05, 1.86, 3.09], "O42": [1.43, 8.42, 1.61], "O45": [3.49, 4.62, 4.15], "O46": [10.5, 8.86, 7.28], "O52": [10.57, 5.38, 0.76], "O55": [11.56, 0.63, 6.27], "O57": [10.21, 8.22, 1.94], "O58": [1.63, 9.55, 8.72], "O59": [6.4, 3.4, 9.21], "O60": [-1.16, 6.0, 9.61], "O61": [0.41, 10.93, 2.91], "Y64": [10.66, 4.95, 7.51], "Y65": [1.33, 2.24, 7.34], "Y68": [2.98, 7.46, 0.46], "Y69": [3.61, 4.35, 1.85], "Y75": [2.88, 2.38, 10.33], "Y88": [11.41, 0.84, 10.46], "Y90": [5.64, 5.07, 10.48], "Y91": [0.29, 6.59, 2.38], "Y92": [8.19, 6.64, 4.63], "Y94": [2.74, 5.89, 8.37], "Y96": [0.2, 10.74, 7.62], "Y98": [8.62, 3.67, 10.08], "Y99": [0.03, 7.7, 5.88], "Y102": [1.97, 0.75, 1.84], "Y105": [0.01, 7.93, 9.21], "Mg106": [0.47, 5.44, -0.62]}}, {"charge": "0", "unpaired_electrons": 0, "carriers": "on or beside the defect", "lowest_of_the_charges_tried_at_fermi_levels": "above 4.02 eV", "formation_energy_in_r2scan_ev": 0.56, "bonds_of_the_added_Mg": "O at 2.02, O at 2.06, O at 2.17, Y at 3.12 Å", "other_minima": [{"uncorrected_energy_over_this_in_hse06_ev": 0.21, "unpaired_electrons": 0}], "unpaired_electrons_tried_in_either_method": [0, 2], "starts": {"HSE06": 2, "r²SCAN": 32}, "largest_force_ev_per_angstrom": 0.026, "relaxed_positions_of_atoms_that_moved_over_0.15_angstrom": {"O3": [5.06, 6.78, 0.07], "O9": [3.81, 4.05, 8.85], "O10": [5.06, 6.71, 8.96], "O11": [9.51, 2.81, 2.57], "O14": [9.64, 3.1, 8.3], "O15": [0.37, 4.57, 3.35], "O21": [4.45, 3.43, 11.46], "O22": [0.7, 6.55, 7.55], "O28": [10.36, 6.32, 4.59], "O31": [1.83, 6.88, 10.12], "O32": [3.03, 2.26, 6.06], "O34": [1.14, 3.95, 9.03], "O35": [1.57, 0.91, 9.09], "O36": [5.89, 4.65, 2.31], "O37": [12.17, 1.85, 3.07], "O40": [10.07, 2.4, 11.28], "O43": [7.55, 2.76, 0.4], "O46": [10.5, 8.88, 7.28], "O52": [10.16, 5.31, 1.22], "O54": [3.28, 2.29, 2.92], "O55": [11.81, 0.59, 6.13], "O58": [1.62, 9.57, 8.71], "O59": [6.58, 3.32, 9.24], "O60": [-0.99, 5.93, 9.85], "O61": [0.43, 10.94, 2.89], "O62": [4.0, 0.62, 0.13], "Y64": [11.05, 4.69, 7.88], "Y68": [2.95, 7.53, 0.49], "Y69": [3.83, 4.22, 1.89], "Y71": [9.04, 1.15, 7.61], "Y75": [2.81, 2.62, 10.3], "Y81": [5.96, 1.57, 10.68], "Y84": [10.13, 3.82, 4.48], "Y88": [11.43, 0.84, 10.46], "Y90": [5.54, 5.0, 10.32], "Y94": [2.81, 5.93, 8.39], "Y96": [0.21, 10.72, 7.58], "Y97": [5.09, 2.87, 7.55], "Y98": [8.61, 3.68, 10.15], "Y99": [0.04, 7.7, 5.9], "Y105": [0.02, 7.93, 9.26], "Mg106": [0.87, 5.26, -0.78]}}]}